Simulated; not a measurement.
{"formula": "NaLiSn2Br6", "space_group": "R3", "property": "electric field gradients and quadrupole couplings", "method": {"name": "r²SCAN+rVV10", "program": "dft", "known_error": "In our tests on 74 crystals, 83 quadrupole couplings of various elements lay typically 10% from the measured ones, and within 25% four times in five, though small ones can be far off."}, "notes": ["The gradients are for atoms at rest. Vzz is the tensor's principal value of largest size. A coupling is the size of eQVzz/h, for the isotope's tabulated quadrupole moment Q (Stone, IAEA, INDC(NDS)-0833, 2021). A site's number counts its element's sites in the structure's order.", "Spin–orbit coupling is left out, which can move the gradients at and beside Sn. In our tests it moved some heavy elements' by next to nothing, and Bi's in Bi₂Se₃ by over half.", "The remaining notes are on the crystal's structure and ground state.", "The gap of a halide in r²SCAN+rVV10 is typically 25 to 35% too narrow, by our tests.", "With spin–orbit coupling a gap in r²SCAN+rVV10 is usually too narrow, so it needn't be nearer the real one than the gap without."], "structure": {"cell": {"a": 7.388, "c": 19.436}, "sites": [["Na", "3a", 0, 0, 0], ["Li", "3a", 0, 0, 0.4994], ["Sn", "3a", 0, 0, 0.3104], ["Sn", "3a", 0, 0, 0.811], ["Br", "9b", 0.0576, 0.3407, 0.5678], ["Br", "9b", 0.0619, 0.7007, 0.0715]], "relaxed_in": "r²SCAN+rVV10", "starting_structure": "a calculated one from the Alexandria database"}, "values": {"sites": {"Na": {"Vzz_1e21_V_per_m2": 0.179, "asymmetry": 0.0, "isotope": "23Na", "quadrupole_coupling_size_MHz": 0.45, "highest_NQR_line_MHz": 0.225}, "Li": {"Vzz_1e21_V_per_m2": 0.021, "asymmetry": 0.0, "isotope": "7Li", "quadrupole_coupling_size_MHz": 0.02, "highest_NQR_line_MHz": 0.01}, "Sn1": {"Vzz_1e21_V_per_m2": -6.26, "asymmetry": 0.0}, "Sn2": {"Vzz_1e21_V_per_m2": -4.38, "asymmetry": 0.0}, "Br1": {"Vzz_1e21_V_per_m2": 16.9, "asymmetry": 0.55, "Vzz_axis": "towards a neighbouring Sn", "isotope": "79Br", "quadrupole_coupling_size_MHz": 126, "highest_NQR_line_MHz": 66.1}, "Br2": {"Vzz_1e21_V_per_m2": 18.7, "asymmetry": 0.26, "Vzz_axis": "towards a neighbouring Sn", "isotope": "79Br", "quadrupole_coupling_size_MHz": 140, "highest_NQR_line_MHz": 70.7}}}, "ground_state": {"method": "r²SCAN+rVV10", "program": "dft", "energy_above_hull_meV_per_atom": 33, "magnetic_order": "none"}, "notes_on_the_results": {"notes": ["By Löwdin's projections, Br1's p orbital along the axis of Vzz holds 1.70 electrons, and the two across it 1.90 each on average; Br2's p orbital along the axis of Vzz holds 1.68 electrons, and the two across it 1.90 each on average. These counts move charge from anions to cations, so they compare only between sites with like neighbours, and to about 0.03 electron. In our tests such counts followed large changes of a gradient, but not always those of about 10%."]}, "run_times": {"this_property": ["r²SCAN+rVV10 single point with electric field gradients (10 atoms, 5×5×5 k-mesh): 14 s on 4 vCPUs (AMD EPYC).", "r²SCAN+rVV10 single point (10 atoms, 5×5×5 k-mesh): 21 s on 4 vCPUs (AMD EPYC).", "Together these used 2.3 vCPU-minutes."]}}